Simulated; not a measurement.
{"formula": "Na6Sn2S7", "space_group": "C2/c", "property": "relaxed structure and formation energy", "method": {"name": "r²SCAN", "program": "dft", "known_error": "On compounds other than oxides and halides in our tests, it missed measured formation enthalpies by 0.06 eV per atom and volumes by 1.6% on average. Its competing phases and elements may have used any of our builds. Put on one zero, their energies agreed within 0.13 meV per atom in nine of ten, but about one magnetic run in fifty ended in another state."}, "notes": ["A learned potential took the relaxation's first steps, and DFT finished it. No distortion of lower symmetry was looked for, except any that an order of spins or orbitals brings, so the crystal may be unstable against one.", "The values with spin–orbit coupling rest on a further run, with no atom moved. All the others leave it out.", "The hull is built from a list of measured and predicted phases of these elements, in the same method. Most of those were relaxed by a learned potential and then loosely by DFT, which in a few left the potential's cell as it was.", "A label such as Na1 counts that element's sites, in the structure's order.", "The formation energy is relative to bcc Na, grey Sn and orthorhombic S₈.", "Our list of phases has no other structure of this formula, so none was compared.", "The gap in r²SCAN is typically 20 to 30% too narrow, by our tests."], "values": {"formation_energy_eV_per_atom": -1.087, "energy_above_hull_meV_per_atom": 17, "cohesive_energy_eV_per_atom": 3.33, "band_gap_eV": 2.65, "gap_is_direct": true, "least_direct_gap_eV": 2.65, "density_g_per_cm3": 2.69, "volume_Å3_per_atom": 24.66, "magnetic_order": "none", "formation_energy_with_spin_orbit_eV_per_atom": -1.085, "band_gap_with_spin_orbit_eV": 2.65, "least_direct_gap_with_spin_orbit_eV": 2.65, "dimensions_of_bonding": 3, "is_polar": false, "nearest_neighbours_Å": {"Sn–S": 2.37, "Na–S": 2.77}, "neighbours": {"Na1": "6 S (2 at 2.81, 2 at 3.00 and 2 at 3.03 Å) [NaS₆ octahedron, angles 85 to 95°]", "Na2": "4 S (2 at 2.77 and 2 at 2.81 Å) [NaS₄, with angles of 78, 99, 103 and 144°]", "Na3 and Na4": "6 S at 2.85 to 3.40 Å", "Sn": "4 S (2 at 2.37, 1 at 2.39 and 1 at 2.44 Å) [SnS₄ tetrahedron, angles 95 to 114°]", "S1": "2 Sn at 2.44 Å (107° apart) and 4 Na (2 at 3.24 and 2 at 3.36 Å)", "S2": "1 Sn at 2.37 Å and 5 Na (4 at 2.77 to 3.00 and 1 at 3.40 Å)", "S3 and S4": "1 Sn at 2.37 to 2.39 Å and 5 Na at 2.81 to 3.29 Å"}, "shortest_distances_of_other_pairs_Å": {"Na–Sn": 3.44, "Na–Na": 3.68, "Sn–Sn": 3.94}, "lowest_mixture_of_other_formulas": [{"formula": "Na4SnS4", "space_group": "P-42_1c", "share_of_atoms": 0.6, "formation_energy_eV_per_atom": -1.15, "structure_is_from": "the Materials Project"}, {"formula": "Na2SnS3", "space_group": "C2/c", "share_of_atoms": 0.4, "formation_energy_eV_per_atom": -1.033, "structure_is_by_analogy": true}], "energy_above_that_mixture_meV_per_atom": 17}, "measured": ["Measured at an unlisted temperature: a = 9.395 Å, b = 10.719 Å, c = 15.274 Å and β = 105.35° (Revue de Chimie Minerale 11, 13, 1974; COD 1537472). The relaxed volume is 0.2% smaller. In the measured cell, the relaxed fractional coordinates put every atom within 0.04 Å of its measured place.", "Measured: volume 24.72 Å³/atom (diffraction)."], "structure": {"cell": {"a": 9.38, "b": 10.741, "c": 15.234, "beta": 105.42}, "sites": [["Na", "4a", 0, 0, 0], ["Na", "4e", 0, 0.0689, 0.25], ["Na", "8f", 0.1004, 0.3565, 0.5742], ["Na", "8f", 0.2237, 0.2287, 0.8631], ["Sn", "8f", 0.159, 0.4118, 0.3644], ["S", "4e", 0, 0.5466, 0.25], ["S", "8f", 0.0408, 0.2294, 0.3966], ["S", "8f", 0.1216, 0.1341, 0.679], ["S", "8f", 0.2029, 0.4376, 0.9845]], "relaxed_in": "r²SCAN", "before_relaxation": {"source": "a measured one from the Crystallography Open Database", "space_group": "C2/c", "cell": {"a": 9.395, "b": 10.719, "c": 15.274, "beta": 105.35}, "sites": [["Na", "4a", 0, 0, 0], ["Na", "4e", 0, 0.0713, 0.25], ["Na", "8f", 0.1027, 0.3585, 0.5752], ["Na", "8f", 0.2247, 0.2274, 0.8631], ["Sn", "8f", 0.1587, 0.4129, 0.3635], ["S", "4e", 0, 0.5464, 0.25], ["S", "8f", 0.0423, 0.2317, 0.3959], ["S", "8f", 0.1238, 0.1347, 0.6793], ["S", "8f", 0.2026, 0.4383, 0.9823]]}}, "notes_on_the_results": {"notes": ["Through its 4 to 6 S, each Na shares faces with 0 to 2 Na, edges with 4 to 10 Na and 0 to 3 Sn, and corners with 4 to 8 Na (Na–S–Na 82 to 173°) and 1 to 5 Sn. Through its 4 S, Sn shares edges with 5 Na, and corners with 9 Na and 1 Sn (Sn–S–Sn 107°).", "The relaxed crystal is itself among the listed phases, one from the Materials Project, and the Materials Project or the COD lists a sample in its space group.", "No moments survive from a start with parallel spins.", "The band gap is direct, at Γ."]}, "run_times": {"relaxation_and_ground_state": ["r²SCAN single point, 2 runs (30 atoms): 15 s (18 k-points, spin-polarised) and 15 s (60 k-points) on 16 vCPUs (AMD EPYC).", "r²SCAN single point (30 atoms, 9 k-points): 16 s on 4 vCPUs (AMD EPYC).", "r²SCAN relaxation (30 atoms, 18 k-points, 6 steps): 15 s on 16 vCPUs (AMD EPYC).", "r²SCAN single point with band energies, 2 runs (30 atoms, 18 k-points): 13 s (bands at 5 k-points) and 36 s (bands at 58 k-points) on 16 vCPUs (AMD EPYC).", "r²SCAN+SOC single point with band energies (30 atoms, 9 k-points, bands at 11 k-points): 25 s on 16 vCPUs (AMD EPYC).", "Together these used 33 vCPU-minutes."]}}